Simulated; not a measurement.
{"formula": "SrPdIn4", "space_group": "Cmcm", "property": "surface energy and work function", "of": {"face": "(1 1 2)", "termination": "In, with Pd at 0.18 Å beneath it as cut"}, "method": {"name": "r²SCAN on a slab", "program": "dft", "known_error": "In our r²SCAN tests, work functions were 0.2 eV too low on average and up to 0.7 (37 faces of 16 crystals), and five elements' mean surface energies within 21% of measurement; compounds' are untested."}, "notes": ["The surface stress is rough: in our test on one face of a metal, it went from 0.8 to 1.9 N/m with the mesh and the thickness.", "The cut breaks 13.5 Sr–In (3.39 to 3.87 Å), 11.6 In–In (2.99 to 3.38 Å), 5.8 Pd–In (2.74 to 2.82 Å) and 1.9 Sr–Pd (3.47 Å) bonds per nm², for the two new faces together.", "The slab is bare and stoichiometric. A learned potential (PET-OMat) chose its cut and starting positions, from which r²SCAN relaxed it. A reconstruction may have been missed, and no other thickness was tried."], "structure": {"cell": {"a": 4.583, "b": 17.196, "c": 7.516}, "sites": [["Sr", "4c", 0, 0.3766, 0.25], ["Pd", "4c", 0, 0.7251, 0.25], ["In", "4a", 0, 0, 0], ["In", "4c", 0, 0.5697, 0.25], ["In", "8f", 0, 0.1851, 0.0511]], "relaxed_in": "r²SCAN", "starting_structure": "a calculated one from the Materials Project", "slab": {"atoms": 48, "thickness_A": 11.5, "surface_cell": {"a": 8.9, "b": 11.85, "gamma": 101.5}}}, "values": {"surface_energy_J_per_m2": 0.72, "work_function_eV": 3.76, "tensile_surface_stress_averaged_over_directions_N_per_m": 0.7, "outer_atoms_move_out_from_slab_middle_A": {"In": 0.03}}, "ground_state": {"method": "r²SCAN", "program": "dft", "energy_above_hull_meV_per_atom": 2, "magnetic_order": "none"}, "run_times": {"this_property": ["The learned potential PET-OMat, first guess at the structure, which DFT may not use (12 atoms): 11 s on 4 vCPUs (AMD EPYC).", "The learned potential PET-OMat, screening and relaxations of candidate slabs, 3 runs (at most 112 atoms): from 26 s (1 face) to 3.6 min (14 faces) on 16 vCPUs (AMD EPYC), summing to 4.7 min.", "r²SCAN relaxation in a fixed cell, 4 runs (cell with vacuum): from 35 s (24 atoms, 40 k-points, 4 steps) to 2.0 min (48 atoms, 20 k-points, 5 steps) on 16 vCPUs (AMD EPYC), summing to 4.9 min.", "r²SCAN single point, 8 runs: from 35 s (12 atoms, 768 k-points) to 1.8 min (48 atoms, 35 k-points, cell with vacuum) on 16 vCPUs (AMD EPYC), summing to 9.1 min.", "Together these used 5.0 vCPU-hours.", "These runs were for 4 cuts of its faces together."]}}